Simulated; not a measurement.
{"formula": "Sc2TaCo3", "space_group": "Cmmm", "property": "optical response and colour of a metal", "method": {"name": "r²SCAN", "program": "dft", "known_error": "In our tests on 21 metals, its reflectance near 633 nm missed the measured one by 4 percentage points in the median, but by 19 to 28 in copper, TiN and AuAl₂, and in an earlier test by 38 in VN."}, "notes": ["The spectrum is that of independent particles, without local fields or spin–orbit coupling. The free electrons' damping isn't calculated, but taken as 0.1 eV. The transitions between bands are smeared by 0.1 eV, and their lifetimes, which would smooth peaks and dips, are left out.", "A reflectance is a flat surface's at normal incidence, and the colour is that of its mirror reflection in daylight. They and ε are means over polarisations. The film is free-standing and has that mean ε, and the sunlight is AM1.5G. The sphere is far smaller than the wavelength, and a value for a range is a mean over photon energy.", "These are the figures of the magnetic order that is given, and can change much with that order. The plasma energy and colour can be far off if the moments are false.", "The lowest plasmon is taken as the first energy at which ε₁ rises through zero with an ε₂ under 2, or under 5 if that zero is sharp. The strongest peak of energy loss can lie far higher. Over 8 eV ε₁ often grazes zero, so the plasmon can be many eV wide, and another zero could have counted. Its energy hasn't been tested against measurement.", "The remaining notes are on the crystal's structure and ground state.", "r²SCAN can give a metal moments that are too large, or that the real one lacks, and can choose the wrong order."], "structure": {"cell": {"a": 4.413, "b": 13.314, "c": 3.093}, "sites": [["Sc", "4i", 0, 0.3319, 0], ["Ta", "2a", 0, 0, 0], ["Co", "2c", 0.5, 0, 0.5], ["Co", "4j", 0, 0.155, 0.5]], "relaxed_in": "r²SCAN", "starting_structure": "a calculated one from the Alexandria database"}, "values": {"unscreened_plasma_energy_of_free_electrons_eV": 3.66, "least_unscreened_plasma_energy_over_polarisations_eV": 2.81, "polarisation_of_plasmon_and_onset": "along c", "lowest_plasmon_eV": 15.72, "interband_onset_eV": null, "reflectance_percent": {"450 nm": 53, "550 nm": 49, "633 nm": 45, "650 nm": 45}, "permittivity_at_633_nm": {"ε1": 12, "ε2": 16}, "interband_ε2": {"0.5 eV": 40, "0.75 eV": 17, "1 eV": 16, "1.25 eV": 14, "1.5 eV": 15, "2 eV": 17, "3 eV": 20, "5 eV": 12}, "colour_CIELAB": {"L*": 75, "a*": -1, "b*": -4, "C*": 4}, "sunlight_absorbed_by_an_opaque_piece_percent": 50, "daylight_through_a_10_nm_film_percent": 22, "width_of_hyperbolic_range_eV": 0.0, "absorption_of_a_small_sphere_in_water_um2_per_um3": {"400 to 700 nm": 9.7, "700 to 1350 nm": 6.3}, "mean_interband_ε2_from_800_to_2500_nm": 18}, "ground_state": {"method": "r²SCAN", "program": "dft", "energy_above_hull_meV_per_atom": 0, "magnetic_order": "ferromagnetic"}, "notes_on_the_results": {"notes": ["The free electrons' plasma energy is 3.66 eV (3.7 along a, 2.8 along b and 4.3 along c). The plasmon is given for light polarised along c, where the crystal conducts best. That polarisation's ε₁ first rises through zero at 1.10 eV, but with an ε₂ of 8.7 that is too damped to count as a plasmon. The lowest zero that is sharp, or has little loss, is the plasmon at 15.72 eV.", "Up to 8 eV, the mean ε₂ of the transitions between bands has a local peak of 23 at 2.7 eV. For light polarised along c, the ε₂ of the transitions between bands is already over 1 at 0.3 eV, the lowest energy that is looked at, so no onset is given. A clear window, in which it stays under 1 just above the plasmon, is looked for only where the plasmon lies under 5 eV.", "Between 0.5 and 5 eV, a small sphere of it in water absorbs with its most prominent peak at 1.07 eV, where its cross-section for each volume is 7.5 μm² per μm³ and ε is −1.4 + 8.8i for the polarisation that absorbs most. By 5 eV that cross-section has risen further, to 46. The sphere's plasmon needs ε₁ near −3.5 and a small ε₂.", "From 3.02 eV to 3.55 eV, ε₁ is negative for one polarisation and positive for another, and that is the widest of several such stretches. But to count as hyperbolic it has to be larger in size than ε₂ in both, and no such range is 0.05 eV wide. Within that stretch it comes nearest at 3.36 eV, where ε is 0.76 + 14i along a, 2.9 + 15i along b and −1.7 + 16i along c."]}, "run_times": {"this_property": ["r²SCAN single point with independent-particle optics (6 atoms, 972 k-points, 59 empty bands, spin-polarised): 28 min on 4 vCPUs (AMD EPYC)."]}}